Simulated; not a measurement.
{"formula": "Ag2Ga2Te3S", "space_group": "C2", "property": "surface energy and band edges", "of": {"face": "(1 1 0)", "terminations": ["S, with Ga at 0.40 Å beneath it as cut", "Ag, with Te at 0.75 Å beneath it as cut"]}, "method": {"name": "r²SCAN+rVV10 on a slab, with HSE06 for the band edges that are marked so", "program": "dft", "known_error": "In our tests on ten faces, ionisation energies were on average 0.4 eV off in HSE06 and 0.8 in r²SCAN, and up to 1.1 and 1.7 too low (MgO), and seven faces' affinities 0.3 and 0.4 eV off on average, and up to 0.9 and 1.2; the surface energy is untested."}, "notes": ["The cut breaks 5.0 Ag–S (2.52 Å), 2.5 Ag–Te (2.80 Å) and 2.5 Ga–Te (2.61 Å) bonds per nm², for the two new faces together.", "The slab's two sides differ, so its energy and stress are their means, and any pair of numbers is in the order of the terminations.", "The slab is bare and stoichiometric. A learned potential (PET-OMat) chose its cut and starting positions, from which r²SCAN+rVV10 relaxed it, with its middle held. A reconstruction may have been missed.", "The remaining notes are on the crystal's structure and ground state.", "r²SCAN+rVV10 puts Cu's and Ag's filled d levels too high, so such a compound's gap is typically 0.6 to 1.1 eV too narrow, and can close.", "With spin–orbit coupling a gap in r²SCAN+rVV10 is usually too narrow, so it needn't be nearer the real one than the gap without."], "caution": "Some of these results are doubtful; see the notes after them.", "values": {"mean_surface_energy_J_per_m2": 0.46, "ionisation_energy_eV": [5.49, 5.08], "electron_affinity_eV": [4.55, 4.14], "ionisation_energy_hse06_eV": [5.77, 5.32], "electron_affinity_hse06_eV": [4.34, 3.88], "mean_tensile_surface_stress_averaged_over_directions_N_per_m": -0.1, "outer_atoms_move_out_from_slab_middle_A": [{"S": -0.18}, {"Ag": -0.86}]}, "structure": {"cell": {"a": 12.958, "b": 6.262, "c": 6.096, "beta": 116.7}, "sites": [["Ag", "4c", 0.1103, 0, 0.8224], ["Ga", "4c", 0.1204, 0.469, 0.3841], ["Te", "2a", 0, 0.7094, 0], ["Te", "4c", 0.2462, 0.2209, 0.2574], ["S", "2b", 0, 0.276, 0.5]], "relaxed_in": "r²SCAN+rVV10", "starting_structure": "a calculated one, made by putting other elements into a structure from the Materials Project or the Crystallography Open Database and relaxing it with the learned potential PET-OMat", "slab": {"atoms": 32, "thickness_A": 22.0, "surface_cell": {"a": 6.1, "b": 7.2, "gamma": 113.9}}}, "ground_state": {"method": "r²SCAN+rVV10", "program": "dft", "energy_above_hull_meV_per_atom": 20, "magnetic_order": "none"}, "notes_on_the_results": {"notes": ["Relaxing moves Ag atoms by up to 1.3 Å, so the values are of a face that has rearranged, and may no longer end as it was cut.", "The values leave out spin–orbit coupling, which takes the crystal's gap from 0.94 to 0.83 eV, and can move both band edges.", "Another cut of this face gives 0.42 J/m², as the mean of its two sides."]}, "run_times": {"this_property": ["The learned potential PET-OMat, first guess at the structure, which DFT may not use (8 atoms): 11 s on 4 vCPUs (Intel Xeon).", "The learned potential PET-OMat, screening and relaxations of candidate slabs, 3 runs (at most 128 atoms): from 45 s (1 face) to 4.0 min (15 faces) on 16 vCPUs (Intel Xeon), summing to 5.7 min.", "r²SCAN+rVV10 single point, 18 runs: from 17 s (8 atoms, 140 k-points) to 3.4 min (48 atoms, 15 k-points, cell with vacuum) on 4 vCPUs, summing to 31 min.", "r²SCAN+rVV10 relaxation in a fixed cell, 3 runs (24 atoms, 16 k-points, cell with vacuum): from 2.0 min (6 steps) to 5.2 min (5 steps) on 4 vCPUs (Intel Xeon), summing to 10 min.", "r²SCAN+rVV10 relaxation in a fixed cell, 2 runs (16 k-points, cell with vacuum): 5 s (24 atoms, 6 steps) and 6 s (32 atoms, 7 steps) on one H100 GPU.", "r²SCAN+rVV10 relaxation in a fixed cell, 4 runs (cell with vacuum): from 40 s (24 atoms, 16 k-points, 7 steps) to 2.0 min (48 atoms, 8 k-points, 8 steps) on 16 vCPUs, summing to 6.0 min.", "r²SCAN+rVV10 single point with band energies, 6 runs (cell with vacuum): from 49 s (32 atoms, 20 k-points, bands at 20 k-points) to 2.4 min (64 atoms, 15 k-points, bands at 14 k-points) on 16 vCPUs (AMD EPYC), summing to 7.7 min.", "r²SCAN+rVV10 single point with band energies (8 atoms, 75 k-points, bands at 1 k-point): 12 s on 4 vCPUs (AMD EPYC).", "HSE06 single point with band energies (8 atoms, 75 k-points, bands at 1 k-point): 36 s on 16 vCPUs (AMD EPYC).", "HSE06 single point (8 atoms, 75 k-points): 93 s on 16 vCPUs (AMD EPYC).", "r²SCAN+rVV10 single point, 9 runs (cell with vacuum): from 12 s (24 atoms, 9 k-points) to 67 s (64 atoms, 15 k-points) on 16 vCPUs (AMD EPYC), summing to 4.1 min.", "HSE06 single point, 6 runs (cell with vacuum): from 73 s (24 atoms, 9 k-points) to 5.1 min (48 atoms, 6 k-points) on 16 vCPUs (AMD EPYC), summing to 12 min.", "r²SCAN+rVV10 relaxation in a fixed cell, 3 runs (cell with vacuum): from 56 s (32 atoms, 16 k-points, 6 steps) to 2.3 min (64 atoms, 8 k-points, 8 steps) on 16 vCPUs, summing to 5.1 min.", "r²SCAN+rVV10 single point with band energies (8 atoms, 100 k-points, bands at 1 k-point): 15 s on 4 vCPUs (Intel Xeon 6975P-C).", "Together these used 14 vCPU-hours and 11 s of an H100.", "These runs were for 6 cuts of its faces together."]}}